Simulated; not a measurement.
{"formula": "BiGaTeO6", "space_group": "P312", "property": "piezoelectric response", "method": {"name": "r²SCAN, from the Berry phases and stresses of strained cells, the Born charges and the vibrations at Γ, at 0 K", "program": "dft", "known_error": "In our tests of r²SCAN on three crystals like wurtzite, d₃₃ was 2 to 20% from the measured one, and a soft crystal's coefficients, or those whose electrons' and atoms' parts largely cancel, can be much further off."}, "notes": ["The coefficients are the independent ones of one domain, in Voigt's notation, with x along a and y in the plane of a and b. e is for a held strain, and d for a free crystal.", "The values leave out spin–orbit coupling.", "The remaining notes are on the crystal's structure and ground state.", "With spin–orbit coupling a gap in r²SCAN is usually too narrow, so it needn't be nearer the real one than the gap without."], "values": {"largest_longitudinal_e_C_per_m2": 0.43, "largest_longitudinal_d_pC_per_N": 3.8, "largest_shear_d_pC_per_N": 8.2, "size_of_hydrostatic_d_pC_per_N": 0.0, "largest_longitudinal_g_mV_m_per_N": 19.4, "largest_thickness_coupling_k2_percent": 0.4, "largest_shear_thickness_coupling_k2_percent": 1.6, "largest_clamped_film_e31f_C_per_m2": 0.7, "largest_harvesting_figure_GPa": 2.5, "e_C_per_m2": {"e14": -0.14, "e22": 0.43}, "d_pC_per_N": {"d14": -4.7, "d22": 3.8}, "elastic_constants_GPa": {"C11": 280, "C12": 131, "C13": 98.8, "C33": 187, "C44": 74.6, "C15": 27.8}}, "structure": {"cell": {"a": 5.163, "c": 5.01}, "sites": [["Bi", "1a", 0, 0, 0], ["Ga", "1d", "1/3", "2/3", 0.5], ["Te", "1f", "2/3", "1/3", 0.5], ["O", "6l", 0.3741, 0.0073, 0.2854]], "relaxed_in": "r²SCAN", "starting_structure": "a calculated one from the Open Quantum Materials Database"}, "ground_state": {"method": "r²SCAN", "program": "dft", "energy_above_hull_meV_per_atom": 0, "magnetic_order": "none"}, "notes_on_the_results": {"notes": ["The longitudinal e is largest in size along the lattice's [1 −1 0], at +0.43 C/m². Of that, +0.06 comes from the electrons with the atoms held, and +0.37 from the atoms' shifts, to which the vibration at 291 cm⁻¹ (73% O and 27% Ga, by kinetic energy) gives +0.21.", "A plate's most nearly longitudinal thickness vibration has a coupling k² of up to 0.4%, with the plate's normal along the lattice's [1 −1 0]. Along it, the static permittivity with the cell held is 21.6, and the stiffness against stretching is 280 GPa. A shear thickness vibration's k² is up to 1.6%, with the normal along (x, y, z) = (0.96, 0.00, 0.29). Its motion is along (x, y, z) = (0.00, 1.00, 0.00), with an e of 0.44 C/m² in size and a stiffness at zero field of 59.0 GPa. The static permittivity along that normal is 22.3.", "In a film that its substrate holds in the plane, the transverse coefficient e₃₁,f, which is the charge on its faces for a stretch in the plane, is up to 0.70 C/m² in size, with the film's normal along the lattice's [1 −1 0]. With that normal, e₃₁,f is −0.70 C/m² for a stretch along (x, y, z) = (0.47, 0.82, 0.32), against −0.09 for one across that. Of the −0.70, −0.01 comes from the electrons with the atoms held, and −0.69 from the atoms' shifts. The harvesting figure e₃₁,f²/ε is up to 2.5 GPa, with the normal along the lattice's [1 −1 0], where the film's relative permittivity is 21.7.", "In size, the largest longitudinal d is 3.8 pC/N, along the lattice's [1 −1 0]. The largest voltage coefficient g of a plate with electrodes on its faces, which is d over the free crystal's permittivity, both along its normal, is 19.4 mV m/N, along the lattice's [1 −1 0]. The largest shear coefficient of any cut is 8.2 pC/N in size, with the field along (x, y, z) = (0.96, 0.00, 0.27), and the shear in a plane that contains the field. The crystal isn't polar, so an equal pressure on all sides gives no polarisation.", "The remaining notes are on the crystal's structure and ground state.", "Without spin–orbit coupling, a wide gap in r²SCAN of an oxide of Bi is typically within about 10% of the measured edge of absorption."]}, "run_times": {"this_property": ["r²SCAN DFPT Γ-point phonons, permittivity and Born charges with their ground state (9 atoms, 96 k-points, 96-point k-mesh for the density and further k-points of its own for the field's response): 17 s on 16 vCPUs (AMD EPYC).", "r²SCAN single point with Berry-phase polarisation, 5 runs (9 atoms, 5×5×5 k-mesh): 12 to 21 s each on 4 vCPUs (AMD EPYC), summing to 93 s.", "Together these used 11 vCPU-minutes."]}}